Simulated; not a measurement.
{"formula": "ScCrMnC2", "space_group": "C2/m", "property": "relaxed structure and formation energy", "method": {"name": "r²SCAN", "program": "dft", "known_error": "On magnetic metals in our tests, it missed measured formation enthalpies by 0.08 eV per atom and volumes by 2% on average. Its competing phases and elements may have used any of our builds. Put on one zero, their energies agreed within 0.13 meV per atom in nine of ten, but about one magnetic run in fifty ended in another state."}, "notes": ["A learned potential took the relaxation's first steps, and DFT finished it. No distortion of lower symmetry was looked for, except any that an order of spins or orbitals brings, so the crystal may be unstable against one.", "The hull is built from a list of measured and predicted phases of these elements, in the same method. Most of those were relaxed by a learned potential and then loosely by DFT, which in a few left the potential's cell as it was.", "In our tests the cohesive energies of 22 transition metals missed by 0.4 eV per atom on average, and a compound carries its elements' errors in proportion.", "The states at the Fermi level are averaged over about 0.1 eV.", "A label such as C1 counts that element's sites, in the structure's order.", "Our list of phases has no other structure of this formula, so none was compared.", "r²SCAN puts the magnetic metals Cr, Fe and Co too low in energy beside many of their compounds, so one that has been made can seem unstable, most of all where that element is among its competing phases. In our tests, the formation energies of CoSb, Co₂P, Zr₂Co, HfCo₂, FeGe, FeSi and Cr₃Si lay about 0.1 to 0.2 eV per atom above measured ones, but those of Pt's alloys with Cr or Fe (CrPt₃, FePt, FePt₃ and Fe₃Pt) lay about as far below.", "r²SCAN can give a metal moments that are too large, or that the real one lacks, and can choose the wrong order."], "structure": {"cell": {"a": 11.411, "b": 3.203, "c": 7.81, "beta": 127.57}, "sites": [["Sc", "4i", 0.1934, 0, 0.1179], ["Cr", "4i", 0.3614, 0, 0.5977], ["Mn", "4i", 0.0549, 0, 0.682], ["C", "4i", 0.177, 0, 0.5829], ["C", "4i", 0.4153, 0, 0.1599]], "relaxed_in": "r²SCAN", "before_relaxation": {"source": "a calculated one from the Alexandria database", "space_group": "C2/m", "cell": {"a": 11.396, "b": 3.131, "c": 7.928, "beta": 127.56}, "sites": [["Sc", "4i", 0.1966, 0, 0.1223], ["Cr", "4i", 0.356, 0, 0.5988], ["Mn", "4i", 0.0461, 0, 0.6805], ["C", "4i", 0.1694, 0, 0.5809], ["C", "4i", 0.418, 0, 0.1555]]}}, "values": {"formation_energy_eV_per_atom": -0.228, "energy_above_hull_meV_per_atom": 104, "cohesive_energy_eV_per_atom": 5.42, "band_gap_eV": 0.0, "states_at_fermi_level_per_eV_per_atom": 0.31, "unenhanced_sommerfeld_coefficient_mJ_per_K2_per_mol_of_atoms": 0.74, "density_g_per_cm3": 5.16, "volume_Å3_per_atom": 11.31, "magnetic_order": "antiferromagnetic", "kind_of_order_is_decided_in_this_method": true, "net_moment_μB_per_formula_unit": 0.0, "dimensions_of_bonding": 3, "is_polar": false, "nearest_neighbours_Å": {"Mn–C": 1.92, "Cr–C": 2.0, "Sc–C": 2.35}, "neighbours": {"Sc": "5 C (3 at 2.35 and 2 at 2.45 Å), 3 Mn (1 at 2.74 and 2 at 2.79 Å), 3 Cr (1 at 2.99 and 2 at 3.10 Å) and 5 Sc (2 at 3.20, 2 at 3.24 and 1 at 3.60 Å)", "Cr": "4 C (2 at 2.00, 1 at 2.04 and 1 at 2.05 Å), 2 Mn at 2.47 Å, 2 Cr at 2.57 Å and 3 Sc (1 at 2.99 and 2 at 3.10 Å)", "Mn": "4 C (2 at 1.92, 1 at 1.96 and 1 at 2.15 Å), 1 Mn at 2.30 Å, 2 Cr at 2.47 Å and 3 Sc (1 at 2.74 and 2 at 2.79 Å) [MnC₄ tetrahedron, uneven bonds, angles 105 to 113°]", "C1": "2 Mn at 1.96 and 2.15 Å, 3 Cr (2 at 2.00 and 1 at 2.04 Å) and 2 Sc at 2.45 Å", "C2": "2 Mn at 1.92 Å, 1 Cr at 2.05 Å and 3 Sc at 2.35 Å"}, "lowest_mixture_of_other_formulas": [{"formula": "Sc2Cr2C3", "space_group": "C2/m", "share_of_atoms": 0.7, "formation_energy_eV_per_atom": -0.442, "structure_is_by_analogy": true}, {"formula": "Mn2C", "space_group": "Pnnm", "share_of_atoms": 0.3, "formation_energy_eV_per_atom": -0.077, "structure_is_by_analogy": true}], "energy_above_that_mixture_meV_per_atom": 104}, "notes_on_the_results": {"notes": ["Through its 5 C, Sc shares edges with 4 Sc, 1 Cr and 3 Mn, and corners with 7 Cr and 4 Mn. Through its 4 C, Cr shares edges with 1 Sc, 2 Cr and 2 Mn, and corners with 7 Sc, 2 Cr (Cr–C–Cr 107°) and 4 Mn. Through its 4 C, Mn shares edges with 3 Sc, 2 Cr and 1 Mn, and corners with 4 Sc, 4 Cr and 2 Mn (Mn–C–Mn 113°).", "The formation energy is relative to hcp Sc (ferromagnetic in r²SCAN, unlike the real metal; the moments lower that metal by about 40 meV per Sc atom), antiferromagnetic bcc Cr, antiferromagnetic δ-Mn (lower in r²SCAN than its usual form) and graphite."]}, "run_times": {"relaxation_and_ground_state": ["The learned potential PET-OMat, first guess at the structure, which DFT may not use (10 atoms): 9 s on 4 vCPUs (AMD EPYC).", "r²SCAN single point, 2 runs (10 atoms): 11 s (81 k-points, spin-polarised) and 14 s (432 k-points, light settings) on 4 vCPUs (Intel Xeon).", "r²SCAN single point, 38 runs (spin-polarised): from 8 s (10 atoms, 480 k-points, light settings) to 70 s (20 atoms, 240 k-points, light settings) on 16 vCPUs, summing to 18 min.", "r²SCAN relaxation, 4 runs (spin-polarised): from 22 s (10 atoms, 300 k-points, 8 steps) to 42 s (10 atoms, 375 k-points, 7 steps) on 16 vCPUs, summing to 1.9 min.", "r²SCAN single point with band energies (20 atoms, 480 k-points, bands at 264 k-points, spin-polarised): 60 s on 16 vCPUs (AMD EPYC).", "Together these used 5.6 vCPU-hours."]}}